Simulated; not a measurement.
{"formula": "Mn5Ru", "space_group": "C2/m", "property": "a calculation that gave no result", "of": {"calculation": "magnetocrystalline anisotropy", "settings": {"functional": "r2SCAN", "self-consistent": false}}, "method": {"name": "magnetocrystalline anisotropy, for the crystal as relaxed in r²SCAN", "program": "dft"}, "notes": ["The remaining notes are on the crystal's structure and ground state.", "r²SCAN can give a metal moments that are too large, or that the real one lacks, and can choose the wrong order.", "r²SCAN's large moments on Mn made several metals' volumes over 5% too large in our tests."], "caution": "The crystal's structure or ground state is in some doubt; see the notes after the results.", "structure": {"cell": {"a": 8.964, "b": 3.488, "c": 5.706, "beta": 108.51}, "sites": [["Mn", "2a", 0, 0, 0], ["Mn", "4i", 0.3273, 0, 0.6623], ["Mn", "4i", 0.3374, 0, 0.1696], ["Ru", "2c", 0, 0, 0.5]], "relaxed_in": "r²SCAN", "starting_structure": "a calculated one from the Alexandria database"}, "ground_state": {"method": "r²SCAN", "program": "dft", "energy_above_hull_meV_per_atom": 6, "magnetic_order": "antiferromagnetic"}, "notes_on_the_results": {"notes": ["The anisotropy is not settled, since the spins' response to spin–orbit coupling comes out unstable. An unstable response may be the method's fault, or the calculated collinear order may be no minimum.", "The remaining notes are on the crystal's structure and ground state.", "The crystal's relaxation moved far from the starting structure.", "The crystal's relaxation began in space group Cm with 6 atoms in the primitive cell, and ended within 0.03 Å of the higher symmetry of space group C2/m."]}, "run_times": {"this_calculation": ["r²SCAN single point with force-theorem magnetic anisotropy, stopped by an error, 3 runs (12 atoms, 270 k-points, spin-polarised): 75 s to 3.8 min each on 16 vCPUs (Intel Xeon), summing to 6.6 min."]}}